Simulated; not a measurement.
{"formula": "NaAg(CO3)2", "space_group": "R-3", "property": "effective masses", "method": {"name": "r²SCAN without spin–orbit coupling or phonons, as the bare bands' conductivity masses, averaged over each edge's carriers at 300 K", "program": "The DFT code and BoltzTraP2 26.3.1"}, "notes": ["A carrier's mass is the harmonic mean over directions.", "The distance to the next band is the least at one k-point, among the states within 0.1 eV of the edge.", "A density-of-states mass is that of one band with both spins which would hold as many carriers.", "The moments are held in their order, which a real crystal may have lost at 300 K. Another order, even of nearly the same energy, can halve or double a heavy mass.", "Values are capped at 50 mₑ. A heavier mass is only rough, and the interpolation's noise can make it far too light.", "Coordinates of k are in the reciprocal axes of the conventional cell.", "The remaining notes are on the crystal's structure and ground state.", "r²SCAN can choose the wrong magnetic order, or give one to a crystal that really has none."], "caution": "Some of these results are doubtful; see the notes after them.", "structure": {"cell": {"a": 4.87, "c": 16.443}, "sites": [["Na", "3a", 0, 0, 0], ["Ag", "3b", 0, 0, 0.5], ["C", "6c", 0, 0, 0.2417], ["O", "18f", 0.0027, 0.2644, 0.243]], "relaxed_in": "r²SCAN", "starting_structure": "a calculated one from the Alexandria database"}, "values": {"electron_mass_mₑ": 7.6, "electron_masses_by_direction_mₑ": {"in the ab plane": 6.1, "along c": 15}, "electron_density_of_states_mass_mₑ": 12, "effective_density_of_conduction_states_at_300_K_per_cm3": 1e+21, "conduction_bottom_at": "near k = (0.19, 0.14, 1.46)", "distance_to_the_next_conduction_band_of_its_spin_eV": 0.0, "distance_to_the_conduction_bottom_of_the_other_spin_eV": 4.9, "hole_mass_mₑ": 4.2, "hole_masses_by_direction_mₑ": {"in the ab plane": 2.8, "along c": "over 50"}, "hole_density_of_states_mass_mₑ": 9.6, "effective_density_of_valence_states_at_300_K_per_cm3": 7.4e+20, "valence_top_at": "zone-boundary point k = (0.5, 0, 0.5)", "distance_to_the_next_valence_band_of_its_spin_eV": 0.14, "distance_to_the_valence_top_of_the_other_spin_eV": 0.14}, "ground_state": {"method": "r²SCAN", "program": "dft", "energy_above_hull_meV_per_atom": 29, "magnetic_order": "ferromagnetic", "kind_of_order_is_decided_in_this_method": false}, "notes_on_the_results": {"notes": ["Holes, whose edge lies at the zone-boundary point k = (0.5, 0, 0.5): 2.83 mₑ in the ab plane and 660 along c, with a harmonic mean of 4.24. Their density-of-states mass, that of one band with both spins which would hold as many carriers as all their valleys do, is 9.58 mₑ. At the edge's own wavevector, the next band of its spin lies 0.42 eV lower. Among the states within 0.1 eV of the edge, that vertical distance falls to about 0.14 eV. The other spin's edge lies about 0.14 eV lower.", "HSE06 puts the conduction bottom at zone-boundary point k = (0, 0.5, 1), so the electrons' masses may differ from these.", "HSE06 puts the valence top at zone-boundary point k = (0, 0.5, 1), so the holes' masses may differ from these.", "The gap of these bands, 0.59 eV, is well under HSE06's, 1.34, so their edges may be other states than the real ones, or have other shapes.", "The remaining notes are on the crystal's structure and ground state.", "The magnetic order is undecided, since the lowest states are too close to rank with confidence.", "Without a U, the gap in r²SCAN of a compound with moments on an open d shell can be several times too narrow."], "on_the_method": {"known_error": "We have no test on magnets or on bands as narrow as its electrons' and holes', whose masses depend strongly on the functional, and whose real carriers often hop as small polarons."}}, "run_times": {"this_property": ["r²SCAN single point with band energies, 6 runs (10 atoms, 8×8×8 k-mesh, spin-polarised): from 13 s (bands at 114 k-points) to 26 s (bands at 1 k-point) on 16 vCPUs (Intel Xeon), summing to 1.9 min.", "BoltzTraP2, band interpolation and Boltzmann transport (10 atoms, 5 bands, 431 irreducible k-points): 8 s on 4 vCPUs (AMD EPYC).", "Together these used 30 vCPU-minutes."]}}